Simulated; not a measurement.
{"formula": "MgBeTe2", "space_group": "Pmn2_1", "property": "effective masses", "method": {"name": "r²SCAN+rVV10 without spin–orbit coupling or phonons, as the bare bands' conductivity masses, averaged over each edge's carriers at 300 K", "program": "The DFT code and BoltzTraP2 26.3.1", "known_error": "In our tests against HSE06 with spin–orbit coupling, r²SCAN's mean masses were 8% off for the electrons of 12 semiconductors and 13% off for the holes of nine, which were mostly too light."}, "notes": ["A carrier's mass is the harmonic mean over directions.", "The distance to the next band is the least at one k-point, among the states within 0.1 eV of the edge.", "Spin–orbit coupling on its heavy atoms can change the masses markedly.", "The remaining notes are on the crystal's structure and ground state.", "The gap in r²SCAN+rVV10 is typically 20 to 30% too narrow, by our tests.", "With spin–orbit coupling a gap in r²SCAN+rVV10 is usually too narrow, so it needn't be nearer the real one than the gap without."], "values": {"electron_mass_mₑ": 0.38, "electron_masses_by_direction_mₑ": {"along b": 0.27, "along a": 0.36, "along c": 0.72}, "electron_density_of_states_mass_mₑ": 0.4, "effective_density_of_conduction_states_at_300_K_per_cm3": 6.5e+18, "conduction_bottom_at": "Γ", "distance_to_the_next_conduction_band_eV": 0.72, "hole_mass_mₑ": 0.58, "hole_masses_by_direction_mₑ": {"along a": 0.24, "along c": 1.0, "along b": 10}, "hole_density_of_states_mass_mₑ": 1.1, "effective_density_of_valence_states_at_300_K_per_cm3": 2.9e+19, "valence_top_at": "Γ", "distance_to_the_next_valence_band_eV": 0.12}, "structure": {"cell": {"a": 4.21, "b": 8.663, "c": 6.021}, "sites": [["Mg", "2a", 0, 0.1397, 0], ["Be", "2a", 0, 0.6099, 0.0027], ["Te", "2a", 0, 0.3987, 0.2755], ["Te", "2a", 0, 0.8535, 0.2079]], "relaxed_in": "r²SCAN+rVV10", "starting_structure": "a calculated one from the Alexandria database"}, "ground_state": {"method": "r²SCAN+rVV10", "program": "dft", "energy_above_hull_meV_per_atom": 49, "magnetic_order": "none"}, "run_times": {"this_property": ["r²SCAN+rVV10 single point with band energies (8 atoms, 54 k-points, bands at 54 k-points): 13 s on 4 vCPUs (AMD EPYC).", "r²SCAN+rVV10 single point with band energies, 5 runs (8 atoms, 54 k-points): from 6 s (bands at 192 k-points) to 11 s (bands at 320 k-points) on 16 vCPUs (AMD EPYC), summing to 48 s.", "BoltzTraP2, band interpolation and Boltzmann transport (8 atoms, 5 bands, 632 irreducible k-points): 20 s on 4 vCPUs (Intel Xeon).", "Together these used 15 vCPU-minutes."]}}